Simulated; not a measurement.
{"formula": "HfMoO4", "space_group": "C2/m", "property": "electronic permittivity and Born charges", "method": {"name": "HSE06 perturbation theory, with the ions held, on the structure from r²SCAN+U (U = 2.7 eV on Mo), in its magnetic order and averaged over that order's domains", "program": "dft", "known_error": "In our tests of HSE06 on 15 magnetic insulators, beside four in which it gave no value or didn't finish, the electronic permittivity was typically 6% from the measured one, and no crystal's mean error was much over 10%, except in two compounds of Eu, whose values were 20 and 51% too high, but no tested crystal had a moment on a 4d or 5d metal."}, "notes": ["The indices and the reflectance, at normal incidence, hold well below the gap and above the vibrations, and the polarisability is by Clausius and Mossotti's relation. A single permittivity is a mean over directions, and the single index and the reflectance follow from the mean electronic permittivity. The principal indices are listed lowest first, and the birefringence is their spread.", "Tensors have x along a and y in the plane of a and b, and a Born tensor is that of the atom at its site's listed position, with a row for each direction of the field. An element's sites are numbered in the structure's order.", "The structure's stability wasn't tested in HSE06.", "The values leave out spin–orbit coupling.", "The remaining notes are on the crystal's structure and ground state.", "The gap in r²SCAN+U may be too narrow, but a U on Mo or W can also open a gap in a crystal that is really a metal.", "r²SCAN+U can choose the wrong magnetic order, or give one to a crystal that really has none.", "With a U, an order of the d orbitals can distort a crystal far more than it really does."], "caution": "The crystal's structure or ground state is in some doubt; see the notes after the results.", "structure": {"cell": {"a": 6.747, "b": 6.711, "c": 3.216, "beta": 91.38}, "sites": [["Hf", "2a", 0, 0, 0], ["Mo", "2d", 0, 0.5, 0.5], ["O", "4h", 0, 0.1975, 0.5], ["O", "4i", 0.3098, 0, 0.0119]], "relaxed_in": "r²SCAN+U (U = 2.7 eV on Mo)", "starting_structure": "a calculated one from the Alexandria database"}, "values": {"electronic_permittivity": 5.34, "refractive_index": 2.31, "principal_refractive_indices": [2.126, 2.246, 2.543], "birefringence": 0.417, "reflectance_below_the_gap": 0.157, "electronic_polarisability_Å3_per_formula_unit": 10.3, "electronic_permittivity_tensor": [[4.64, 0, 0.47], [0, 5.05, 0], [0.47, 0, 6.34]], "born_charges_e": [{"site": "Hf", "mean": 5.9, "tensor": [[6.38, 0, 0.01], [0, 5.28, 0], [0.62, 0, 6.04]]}, {"site": "Mo", "mean": 5.38, "tensor": [[3.84, 0, 1.09], [0, 5.92, 0], [1.4, 0, 6.38]]}, {"site": "O1", "mean": -2.88, "tensor": [[-1.28, 0, -0.07], [0, -4.41, 0], [-0.19, 0, -2.96]]}, {"site": "O2", "mean": -2.76, "tensor": [[-3.84, 0, -0.48], [0, -1.2, 0], [-0.82, 0, -3.25]]}]}, "ground_state": {"method": "r²SCAN+U", "program": "dft", "energy_above_hull_meV_per_atom": 56, "magnetic_order": "antiferromagnetic"}, "notes_on_the_results": {"notes": ["The remaining notes are on the crystal's structure and ground state.", "The crystal's relaxation began in space group Cmmm with 6 atoms in the primitive cell, and didn't keep that symmetry.", "A U works against bonds between atoms of Mo or W, and favours moments in their place. In this crystal, atoms of Mo or W have moments, and their polyhedra share edges or faces. Not all such neighbours really bond. But if these do, their moments, their couplings and the gap may be false, and a form with shorter bonds may be more stable. An oxide may also seem much more stable than it is: of 36 with such moments, the U lowered the energy above the hull in 28, and by over 100 meV per atom in 11."]}, "run_times": {"this_property": ["HSE06 single point (12 atoms, 30 k-points, spin-polarised): 2.4 min on 16 vCPUs (AMD EPYC).", "HSE06 DFPT permittivity and Born charges with their ground state (12 atoms, 30 k-points, further k-points of its own for the field's response, spin-polarised): 17 min on 16 vCPUs (AMD EPYC).", "Together these used 5.2 vCPU-hours."]}}